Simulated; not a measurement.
{"reaction": "InMe2(vinyl) → InHMe2 + C2H2", "what": "β-Hydride elimination from vinyl in dimethyl(vinyl)indium, in the gas", "ligands": {"Me": "methyl", "vinyl": "vinyl"}, "about": "Each species is calculated as one uncharged molecule in vacuum, in its lowest form found, whatever its form in a real solid, liquid or vapour. Molecules are chosen to fill series, and some have never been made.", "series": ["β-Hydride elimination from vinyl in MMe2(vinyl), in the gas", "β-Hydride elimination from X in InMe2X, in the gas", "β-Hydride elimination from vinyl in In(vinyl)Z2, in the gas"], "method": {"program": "The DFT code, in Gaussian basis sets, with all electrons and scalar relativity (X2C).", "structures": "Shapes, conformers and spins were searched with the learned potential OrbMol-v2. The lowest few of each spin were then relaxed in PBE0-D3(BJ), which also gave the harmonic vibrations. That used x2c-TZVPPall on C and H, and the energies' basis on other atoms.", "energies": "Single points on those structures, each with a search for lower electronic states, in x2c-TZVPPall (quadruple zeta from K on) with added diffuse functions, and with no counterpoise correction. Open shells are unrestricted, and so is a singlet where that lowers it. Each species has the spin that is lowest in ωB97M-V, which is the main method. ωB97M(2) is a double hybrid.", "CCSD(T)": "On restricted Hartree–Fock orbitals, in x2c-TZVPPall, plus MP2's change on going to x2c-QZVPPall with added diffuse functions. Hf to Hg instead have cc-pwCVTZ-PP and cc-pwCVQZ-PP, with core potentials. The valence is correlated, with any shells just under it, and the rest is frozen. It isn't extrapolated to a complete basis.", "thermal_terms": "An ideal gas at 1 bar, of rigid rotors with PBE0-D3(BJ)'s unscaled harmonic vibrations. The entropy of modes under about 100 cm⁻¹ is damped by Grimme's formula. Only one conformer counts, so entropies and free energies of floppy molecules are rough. All the methods share these terms, and the spin–orbit shift.", "charges_and_bond_orders": "Intrinsic charges and spin populations come from the DFT code's own form of intrinsic atomic orbitals, and bond orders are Wiberg–Mayer indices in similar orbitals.", "spin_orbit_coupling": "Its shift is that of self-consistent two-component PBE0, in a triple-zeta basis with spin–orbit core potentials on heavy atoms. A light degenerate radical has its first-order lowering instead, and a free F, Cl or Br atom has its hydride's shift plus that lowering (an atom's from the DFT code's built-in PBE atom)."}, "check_against_measurements": "This kind of step is unchecked, as the check had no such case. On 16 measured enthalpies of reductive elimination (of H2, CH4, SiH4 or a halogen, mostly from groups 13 and 14), ωB97M-V is off by a mean of 11 kJ/mol (3.7%), and passes the marks that were set beforehand.", "check_of_the_search": "Of 139 random reactions that were searched again, with 2.5 times the effort and other random starts, 0 of 263 species and 2 of 32 saddles came out over 4 kJ/mol lower. The largest fall in a barrier was 41 kJ/mol (13%). The reaction enthalpies moved by a mean of 0.1 kJ/mol (0.04%). That leaves out 1 whose repeat hadn't ended.", "products_less_reactants": {"enthalpy_at_298_K_kJ_per_mol": {"ωB97M-V": 157.4, "PBE0-D3(BJ)": 176.1, "r²SCAN-D4": 166.9, "ωB97M(2)": 155.7, "CCSD(T)": 155.7}, "agreement": "The 5 values agree on its sign. They span 20 kJ/mol, or 13% of ωB97M-V's.", "its_parts_kJ_per_mol": {"ωB97M-V electronic energy": 177.2, "spin–orbit shift": 0.0, "PBE0-D3(BJ) zero-point energy": -22.3, "heating to 298 K": 2.5}, "PBE0-D3(BJ)_entropy_at_298_K_J_per_mol_K": 133, "ωB97M-V_Gibbs_energy_at_1_bar_kJ_per_mol": {"298 K": 118, "500 K": 89, "700 K": 59}, "D3(BJ)_dispersion's_part_of_PBE0's_value_kJ_per_mol": 7.4}, "barrier": {"path": "One step, in the reactant's spin, in which a hydrogen moves from the ligand's β carbon to the centre, through a four-membered ring. No other mechanism was searched, and one may be faster.", "search": "It's the lowest found in 16 tries with the learned potential OrbMol-v2, refined in PBE0-D3(BJ). It was followed downhill to both sides in PBE0-D3(BJ) too.", "check_against_measurements": "This reaction counts as unchecked, as the check had too few cases like it. A check on 9 measured activation energies (of β-hydride elimination from alkyls of B, Al and Ga, and of the decay of SiH4, Si2H6 and GeH4) missed its marks, as only 5 gave a saddle in PBE0. With ωB97M-V added for such saddles, 9 of the same cases give one, and ωB97M-V is off by a mean of 10 kJ/mol (6.3%), and most on Si2H6, whose saddle lies under its products. Its changes between like molecules are 83% off, and too few are clear for a verdict.", "from_the_separate_reactants_to_the_saddle_without_tunnelling": {"enthalpy_at_298_K_kJ_per_mol": {"ωB97M-V": 213.9, "PBE0-D3(BJ)": 215.6, "r²SCAN-D4": 200.1, "ωB97M(2)": 214.0, "CCSD(T)": 214.3}, "agreement": "The 5 values agree on its sign. They span 16 kJ/mol, or 7% of ωB97M-V's.", "its_parts_kJ_per_mol": {"ωB97M-V electronic energy": 232.3, "spin–orbit shift": 0.2, "PBE0-D3(BJ) zero-point energy": -17.8, "heating to 298 K": -0.8}, "PBE0-D3(BJ)_entropy_at_298_K_J_per_mol_K": -12, "ωB97M-V_Gibbs_energy_at_1_bar_kJ_per_mol": {"298 K": 218, "500 K": 218, "700 K": 218}, "D3(BJ)_dispersion's_part_of_PBE0's_value_kJ_per_mol": -1.4}, "saddle_in_PBE0-D3(BJ)": {"imaginary_wavenumber_cm⁻¹": 849, "breaking": [{"bond": "C–H", "length_Å": 1.813, "order": 0.25}, {"bond": "In–C", "length_Å": 2.409, "order": 0.39}], "forming": [{"bond": "In–H", "length_Å": 1.845, "order": 0.59}], "moving_hydrogen's_intrinsic_charge_e": -0.17, "centre's_intrinsic_charge_e": 0.82, "atoms_Å": "In 0.000 0.000 0.000; C 2.123 -0.316 -0.103; H 2.625 0.513 0.393; H 2.455 -0.368 -1.140; H 2.391 -1.245 0.400; C -1.799 -0.740 -0.914; H -2.047 -1.724 -0.516; H -2.613 -0.052 -0.691; H -1.679 -0.817 -1.994; C -0.441 2.331 0.917; C -0.196 2.382 -0.298; H -0.681 2.682 1.899; H -0.417 0.679 1.664; H -0.082 2.997 -1.168"}}, "rates": {"method": "Transition-state theory for this one path, with no tunnelling or recrossing. It's capped where the step or its reverse would outrun the collisions of hard spheres 5 Å across. It's the forward rate alone, in the high-pressure limit, so a small molecule at a reactor's pressure can be far slower, and a surface far faster. The rates aren't checked against measurements, and an error of 10 kJ/mol changes one 8-fold at 300 °C. The methods share their entropies, whose error can be tenfold too, and isn't in the spread.", "200 °C": {"log10_of_the_rate_per_s": {"ωB97M-V": -11.1, "PBE0-D3(BJ)": -11.3, "r²SCAN-D4": -9.6, "ωB97M(2)": -11.1, "CCSD(T)": -11.1}, "spread_across_methods_in_powers_of_ten": 1.7, "in_ωB97M-V": {"set_by": "the saddle", "ΔH_kJ_per_mol": 215, "log10_of_the_prefactor_of_exp(−ΔH/RT)_per_s": 12.6}}, "300 °C": {"log10_of_the_rate_per_s": {"ωB97M-V": -6.8, "PBE0-D3(BJ)": -7.0, "r²SCAN-D4": -5.6, "ωB97M(2)": -6.8, "CCSD(T)": -6.9}, "spread_across_methods_in_powers_of_ten": 1.4, "in_ωB97M-V": {"set_by": "the saddle", "ΔH_kJ_per_mol": 215, "log10_of_the_prefactor_of_exp(−ΔH/RT)_per_s": 12.8}}, "400 °C": {"log10_of_the_rate_per_s": {"ωB97M-V": -3.8, "PBE0-D3(BJ)": -3.9, "r²SCAN-D4": -2.7, "ωB97M(2)": -3.8, "CCSD(T)": -3.8}, "spread_across_methods_in_powers_of_ten": 1.2, "in_ωB97M-V": {"set_by": "the saddle", "ΔH_kJ_per_mol": 215, "log10_of_the_prefactor_of_exp(−ΔH/RT)_per_s": 12.9}}}, "species": [{"species": "InMe2(vinyl)", "name": "dimethyl(vinyl)indium", "formula": "C4H9In", "spin": "singlet", "starts_relaxed": {"by the learned potential": 32, "by DFT, until clearly higher": 1}, "in_PBE0-D3(BJ)": {"bonds_to_the_centre": [{"ligand": "Me", "count": 2, "distances_Å": {"In–C": 2.159}, "bond_order": 0.86, "relaxed_force_constant_N_per_m": 189, "ligand's_intrinsic_charge_e": -0.33}, {"ligand": "vinyl", "count": 1, "distances_Å": {"In–C": 2.149}, "bond_order": 0.83, "relaxed_force_constant_N_per_m": 197, "ligand's_intrinsic_charge_e": -0.32}], "angles_degrees": {"C–In–C": [117, 121, 122]}, "centre's_charge_e": {"intrinsic": 0.97, "Bader": 1.25}, "dipole_moment_D": 0.18, "highest_filled_level_eV": -7.09, "orbital_gap_eV": 5.88, "zero_point_energy_kJ_per_mol": 293.2, "entropy_at_298_K_J_per_mol_K": 404, "strongest_harmonic_infrared_bands_[cm⁻¹,km/mol]": [[504, 56], [514, 45], [684, 48], [737, 64], [999, 45]], "atoms_Å": "In 0.000 0.000 0.000; C 2.010 -0.704 -0.354; H 2.745 0.083 -0.189; H 2.106 -1.066 -1.379; H 2.236 -1.539 0.312; C -1.720 -1.275 -0.286; H -1.649 -2.150 0.363; H -2.652 -0.753 -0.066; H -1.754 -1.631 -1.317; C -1.618 2.448 0.878; C -0.380 2.010 0.658; H -1.832 3.463 1.211; H -2.490 1.814 0.735; H 0.434 2.714 0.826"}}, {"species": "InHMe2", "name": "hydridodimethylindium", "formula": "C2H7In", "spin": "singlet", "starts_relaxed": {"by the learned potential": 16, "by DFT, until clearly higher": 1}, "in_PBE0-D3(BJ)": {"bonds_to_the_centre": [{"ligand": "H", "count": 1, "distances_Å": {"In–H": 1.738}, "bond_order": 0.9, "relaxed_force_constant_N_per_m": 178, "ligand's_intrinsic_charge_e": -0.2}, {"ligand": "Me", "count": 2, "distances_Å": {"In–C": 2.158}, "bond_order": 0.87, "relaxed_force_constant_N_per_m": 190, "ligand's_intrinsic_charge_e": -0.33}], "angles_degrees": {"C–In–C": [120], "C–In–H": [119, 121]}, "centre's_charge_e": {"intrinsic": 0.86, "Bader": 1.19}, "dipole_moment_D": 0.58, "highest_filled_level_eV": -7.2, "orbital_gap_eV": 5.99, "zero_point_energy_kJ_per_mol": 199.5, "entropy_at_298_K_J_per_mol_K": 337, "strongest_harmonic_infrared_bands_[cm⁻¹,km/mol]": [[330, 43], [450, 137], [707, 136], [740, 63], [1764, 290]], "atoms_Å": "In 0.000 0.000 0.000; H -0.787 -0.810 -1.321; C -1.087 1.377 1.258; H -1.017 1.059 2.300; H -0.637 2.370 1.189; H -2.137 1.447 0.980; C 2.093 -0.374 0.373; H 2.431 0.105 1.291; H 2.689 0.008 -0.460; H 2.279 -1.447 0.442"}}, {"species": "C2H2", "name": "acetylene", "formula": "C2H2", "smiles": "C#C", "spin": "singlet"}], "run_times": ["search over shapes, conformers and spins, with the learned potential OrbMol-v2, 3 runs (4 to 14 atoms): 14 to 66 s each on 4 vCPUs (AMD EPYC).", "PBE0-D3(BJ) relaxations and vibrations, in the DFT code, 3 runs (4 to 14 atoms): 8 to 131 s each on 4 vCPUs (AMD EPYC).", "single points in four functionals, with PBE0's charges and bond orders, in the DFT code, 4 runs (4 to 14 atoms): 18 to 108 s each on 4 vCPUs (AMD EPYC).", "PBE0 single points without and with spin–orbit coupling, in the DFT code, 4 runs (4 to 14 atoms): 5 to 9 s each on 4 vCPUs (AMD EPYC).", "CCSD(T) in a triple-zeta basis, and MP2 in a quadruple-zeta one, in the DFT code, 2 runs (14 atoms): 49 to 59 s each on 16 vCPUs (AMD EPYC).", "CCSD(T) in a triple-zeta basis, and MP2 in a quadruple-zeta one, in the DFT code (10 atoms): 32 s on 8 vCPUs (AMD EPYC).", "CCSD(T) in a triple-zeta basis, and MP2 in a quadruple-zeta one, in the DFT code (4 atoms): 8 s on 4 vCPUs (AMD EPYC).", "search for the saddle point, with the learned potential OrbMol-v2 (14 atoms): 258 s on 4 vCPUs (AMD EPYC).", "PBE0-D3(BJ) saddle search and vibrations, in the DFT code (14 atoms): 309 s on 4 vCPUs (AMD EPYC)."]}